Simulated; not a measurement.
{"formula": "RbPb2IO6", "space_group": "P2_1/c", "property": "refractive index and optical absorption", "method": {"name": "r²SCAN by independent particles, moved to HSE06's gap, without excitons, local fields, phonons or spin–orbit coupling", "program": "dft", "known_error": "In our tests on 54 crystals with direct gaps over 1.2 eV, it missed the refractive index measured below the gap by 3% on average, while Abbe numbers were about a quarter too high, and absorption near the edge was often only half the measured."}, "notes": ["If p, d or f levels of Pb and I form a band edge, spin–orbit coupling mixes them, which can brighten a weak or forbidden transition, though not one that parity forbids, and can shrink the spread between polarisations.", "The onsets share the error of HSE06's gap. In our tests on 150 semiconductors to which it gave 1 to 4 eV, HSE06 missed the measured gap by 0.3 eV on average, and was up to about 1 eV too narrow in ionic ones.", "In our tests on five halides of Tl or Pb, HSE06's gap with the coupling was 0.4 to 1.0 eV narrower than the measured one.", "Coordinates of k are in the reciprocal axes of the conventional cell.", "The remaining notes are on the crystal's structure and ground state.", "The gap in r²SCAN is typically 20 to 30% too narrow, by our tests.", "With spin–orbit coupling a gap in r²SCAN is usually too narrow, so it needn't be nearer the real one than the gap without."], "caution": "Some of these results are doubtful; see the notes after them.", "structure": {"cell": {"a": 5.67, "b": 6.925, "c": 10.217, "beta": 123.16}, "sites": [["Rb", "2a", 0, 0, 0], ["Pb", "4e", 0.2202, 0.0361, 0.727], ["I", "2d", 0.5, 0, 0.5], ["O", "4e", 0.2053, 0.1374, 0.4986], ["O", "4e", 0.2355, 0.6949, 0.8818], ["O", "4e", 0.4128, 0.1222, 0.3134]], "relaxed_in": "r²SCAN", "starting_structure": "a calculated one from the Alexandria database"}, "values": {"refractive_index_at_long_wavelengths": 2.04, "electronic_permittivity": 4.15, "refractive_index_at_589_nm": 2.1, "refractive_index_at_589_nm_by_polarisation": {"nearly perpendicular to the ab plane": 2.08, "along b": 2.09, "at 4° from a": 2.13}, "birefringence_at_long_wavelengths": 0.042, "birefringence_at_589_nm": 0.046, "abbe_number": 23, "onset_of_direct_absorption_at_1_per_μm_eV": 3.99, "onset_above_band_gap_eV": 0.21, "onset_of_direct_absorption_at_10_per_μm_eV": 4.23, "direct_absorption_at_589_nm_per_μm": 0, "efficiency_of_an_ideal_solar_cell_0.5_μm_thick_by_direct_absorption_percent": 0.0}, "ground_state": {"method": "r²SCAN", "program": "dft", "energy_above_hull_meV_per_atom": 10, "magnetic_order": "none"}, "notes_on_the_results": {"notes": ["Every transition is moved up by 0.80 eV, which makes the least direct gap 3.97 eV, as in HSE06. The band gap in HSE06 is 3.78 eV, and without phonons nothing is absorbed between the two.", "The transition across r²SCAN's least direct gap, at a point near k = (0.08, 0.38, −0.08), is weak: its Kane energy 2|p|²/m is 0.21 eV, as a mean over polarisations. The first transition at that point whose mean Kane energy is 1 eV or more lies 1.52 eV higher.", "Some polarisation reaches 1 per μm at 3.97 eV, and at 4.09 eV all of them do, a spread of 0.11 eV. The first polarisation lies nearly perpendicular to the ab plane and the last at 3° from a, 81° apart.", "Up to 11 eV, the mean ε₂, smoothed by 0.1 eV, has peaks of 2.7 at 4.4 eV, 5.2 at 7.2 eV and 3.8 at 10.0 eV.", "Spin–orbit coupling, which is left out, narrows the least direct gap by 0.15 eV, and may move the onsets by as much."]}, "run_times": {"this_property": ["HSE06 single point with band energies (20 atoms, 36 k-points, bands at 7 k-points): 33 s on 16 vCPUs (Intel Xeon).", "r²SCAN single point with independent-particle optics (20 atoms, 48 k-points, 12-point k-mesh for the optics, 158 bands, k·p interpolation between the k-points): 1.9 min on 4 vCPUs (Intel Xeon).", "r²SCAN single point with independent-particle optics (20 atoms, 48 k-points, 1 k-point for the optics, 34 empty bands): 40 s on 4 vCPUs (Intel Xeon).", "Together these used 19 vCPU-minutes."]}}